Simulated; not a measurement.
{"formula": "CrNb2Te2Se4", "space_group": "P1", "property": "band gap", "method": {"name": "HSE06, without phonons or spin–orbit coupling", "program": "dft", "known_error": "In our tests HSE06 left no gap in two magnets that are measured to have one of about 1 eV or more."}, "notes": ["The calculation keeps the crystal's symmetry, so it could miss a gap that needs orbitals or charges to order, or atoms to pair.", "Spin–orbit coupling, which is left out, can open a gap in a partly filled 4d or 5d shell.", "The remaining notes are on the crystal's structure and ground state.", "Without a U, r²SCAN+rVV10 can turn an insulating sulfide or selenide with moments into a metal, as r²SCAN did GaV₄S₈ in our tests, though most such metals had no gap in HSE06 either.", "r²SCAN+rVV10 can give a metal moments that are too large, or that the real one lacks, and can choose the wrong order."], "structure": {"cell": {"a": 3.493, "b": 6.036, "c": 20.219, "alpha": 87.18, "beta": 85.06, "gamma": 89.97}, "sites": [["Cr", "1a", 0, 0, 0], ["Cr", "1a", 0.4946, 0.4999, 0], ["Nb", "1a", 0.1659, 0.7176, 0.6609], ["Nb", "1a", 0.3283, 0.117, 0.339], ["Nb", "1a", 0.6666, 0.2341, 0.6608], ["Nb", "1a", 0.8275, 0.5998, 0.3391], ["Te", "1a", 0.0426, 0.6804, 0.9107], ["Te", "1a", 0.4515, 0.151, 0.0892], ["Te", "1a", 0.5408, 0.1803, 0.9106], ["Te", "1a", 0.954, 0.6512, 0.0893], ["Se", "1a", 0.1256, 0.0446, 0.742], ["Se", "1a", 0.2064, 0.071, 0.5799], ["Se", "1a", 0.2878, 0.7633, 0.42], ["Se", "1a", 0.3684, 0.7897, 0.258], ["Se", "1a", 0.6251, 0.5467, 0.7445], ["Se", "1a", 0.7085, 0.5746, 0.5774], ["Se", "1a", 0.7858, 0.2593, 0.4226], ["Se", "1a", 0.8692, 0.2876, 0.2554]], "relaxed_in": "r²SCAN+rVV10", "starting_structure": "a calculated one from the Alexandria database"}, "values": {"band_gap_eV": 0.0}, "ground_state": {"method": "r²SCAN+rVV10", "program": "dft", "energy_above_hull_meV_per_atom": 81, "band_gap_eV": 0.0, "band_gap_with_spin_orbit_eV": 0.0, "magnetic_order": "antiferromagnetic"}, "notes_on_the_results": {"notes": ["The remaining notes are on the crystal's structure and ground state.", "The crystal's structure is within 0.1 Å of space group Cm.", "The crystal's relaxation began in space group P3m1 with 9 atoms in the primitive cell, and didn't keep that symmetry."]}, "run_times": {"this_property": ["HSE06 single point with band energies, 2 runs (36 atoms, 9 k-points, bands at 3 k-points, spin-polarised): 3.7 to 11 min each on 32 vCPUs (AMD EPYC).", "PBEsol+U single point, 5 runs (36 atoms, 9 k-points, spin-polarised): 15 to 23 s each on 16 vCPUs (AMD EPYC), summing to 98 s.", "PBEsol+U search for the lowest filling of the orbitals (36 atoms, 9 k-points, spin-polarised, light settings): 6.5 min on 16 vCPUs (AMD EPYC).", "Together these used 10 vCPU-hours."]}}